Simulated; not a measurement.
{"formula": "Mo3S4", "space_group": "P-1", "property": "surface energy and work function", "of": {"face": "(0 1 0)", "terminations": ["S, with S at 0.09 Å, S at 0.38 Å, 2 Mo at 1.64 Å and 2 Mo at 1.83 Å beneath it as cut", "S, with 2 Mo at 1.68 Å and S at 2.88 Å beneath it as cut"]}, "method": {"name": "r²SCAN on a slab", "program": "dft", "known_error": "In our r²SCAN tests on four faces of Fe and Ni, work functions were 0.25 to 1.0 eV too low, and Fe's mean surface energy matched measurement; other magnets' are untested."}, "notes": ["Those differ slightly, which adds to the error of any difference between the runs, and can by itself fail a check.", "The slab was started in the crystal's magnetic order, and no other was tried at the face.", "The surface stress is rough: in our test on one face of a metal, it went from 0.8 to 1.9 N/m with the mesh and the thickness.", "The cut isn't flat, but goes round some atoms.", "The cut breaks 18.1 Mo–S (2.42 to 2.56 Å) and 5.2 Mo–Mo (3.08 to 3.09 Å) bonds per nm², for the two new faces together.", "The slab's two sides differ, so its energy and stress are their means, and any pair of numbers is in the order of the terminations.", "The slab is bare and stoichiometric. A learned potential (PET-OMat) chose its cut and starting positions, from which r²SCAN relaxed it, with its middle held. A reconstruction may have been missed, and no other thickness was tried.", "The remaining notes are on the crystal's structure and ground state.", "The measured crystal that matches it was made under high pressure, and may be only metastable at normal pressure.", "A real form can lie above another if it is made at high pressure or temperature. DFT can also misrank two forms, as r²SCAN puts rutile above anatase, and hcp Co above bcc."], "caution": "The crystal's structure or ground state is in some doubt; see the notes after the results.", "values": {"mean_surface_energy_J_per_m2": 1.05, "work_function_eV": [5.41, 5.02], "mean_tensile_surface_stress_averaged_over_directions_N_per_m": 0.9, "outer_atoms_move_out_from_slab_middle_A": [{"S": -0.08}, {"S": 0.05}]}, "structure": {"cell": {"a": 6.394, "b": 6.653, "c": 6.833, "alpha": 104.18, "beta": 117.53, "gamma": 103.95}, "sites": [["Mo", "2i", 0.0155, 0.0136, 0.3074], ["Mo", "2i", 0.2876, 0.5017, 0.0057], ["Mo", "2i", 0.4428, 0.9815, 0.6766], ["S", "2i", 0.0115, 0.705, 0.4301], ["S", "2i", 0.0579, 0.7689, 0.9769], ["S", "2i", 0.4475, 0.2143, 0.0324], ["S", "2i", 0.4622, 0.2788, 0.5464]], "relaxed_in": "r²SCAN", "starting_structure": "a measured one from the Crystallography Open Database", "slab": {"atoms": 56, "thickness_A": 11.8, "surface_cell": {"a": 6.87, "b": 11.31, "gamma": 94.3}}}, "ground_state": {"method": "r²SCAN", "program": "dft", "energy_above_hull_meV_per_atom": 74, "magnetic_order": "antiferromagnetic"}, "notes_on_the_results": {"notes": ["Another cut of this face gives 1.18 J/m², as the mean of its two sides.", "The remaining notes are on the crystal's structure and ground state.", "Another structure of this formula, a measured one (COD 1539033) in space group R-3, lies 23 meV per atom below the crystal.", "DFT often gives a metal weak moments that the real one lacks, so this one's may not be real."]}, "run_times": {"this_property": ["The learned potential PET-OMat, first guess at the structure, which DFT may not use (28 atoms): 10 s on 4 vCPUs (AMD EPYC).", "The learned potential PET-OMat, screening and relaxations of candidate slabs, 4 runs: from 57 s (at most 96 atoms, 1 face) to 3.0 min (at most 148 atoms, 5 faces) on 16 vCPUs (AMD EPYC), summing to 7.5 min.", "r²SCAN relaxation in a fixed cell, 2 runs (56 atoms, 20 k-points, spin-polarised, cell with vacuum, 6 steps): 20 to 21 min each on 16 vCPUs.", "r²SCAN relaxation in a fixed cell (56 atoms, 24 k-points, spin-polarised, cell with vacuum, 9 steps): 3.9 h on 32 vCPUs (Intel Xeon).", "r²SCAN single point, 8 runs: from 53 s (56 atoms, 42 k-points, cell with vacuum) to 6.0 min (56 atoms, 40 k-points, spin-polarised, cell with vacuum) on 16 vCPUs (AMD EPYC), summing to 19 min.", "r²SCAN relaxation in a fixed cell, with its SCF unconverged (56 atoms, 24 k-points, spin-polarised, cell with vacuum): 51 min on 16 vCPUs (AMD EPYC).", "r²SCAN relaxation in a fixed cell, 3 runs (56 atoms, 24 k-points, spin-polarised, cell with vacuum): from 4.7 min (13 steps) to 6.1 min (11 steps) on 16 vCPUs, summing to 16 min.", "Together these used 159 vCPU-hours.", "These runs were for 4 cuts of its faces together."]}}